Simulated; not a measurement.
{"formula": "La3Ni2Ga4", "space_group": "C2/m", "property": "Bader charges", "method": {"name": "r²SCAN, with Bader's analysis of the density", "program": "our DFT code", "known_error": "In our tests on over 100 crystals, our DFT code's and VASP's mean charges of an element differed by 0.01 e in the median, and by about 0.3 e at most, in perchlorates, where our DFT code's match a calculation with all the electrons."}, "notes": ["Sites are numbered by element in the order of the structure's list, and are given only where an element's atoms differ by 0.05 e or more.", "A Bader charge is not an oxidation state: in a salt it's usually smaller, and in an alloy it also counts how the atoms share the space.", "Our own script averages the atoms' charges, and gives any maximum of the density on a bond between two like atoms of a non-metal or metalloid to those atoms.", "Electrons between the atoms, as in an electride, count as an atom's unless the density has a maximum there."], "caution": "The crystal's structure or ground state is in some doubt; see the notes after the results.", "structure": {"cell": {"a": 11.256, "b": 4.343, "c": 8.345, "beta": 106.06}, "sites": [["La", "2a", 0, 0, 0], ["La", "4i", 0.3908, 0, 0.3119], ["Ni", "4i", 0.3055, 0, 0.6386], ["Ga", "4i", 0.1204, 0, 0.4057], ["Ga", "4i", 0.2784, 0, 0.9194]], "relaxed_in": "r²SCAN", "starting_structure": "a calculated one from the Alexandria database"}, "values": {"mean_charges_e": {"La": 1.33, "Ni": -0.67, "Ga": -0.66}, "charges_of_unlike_sites_e": {"Ga1": -0.51, "Ga2": -0.82}, "mean_basin_volumes_Å3": {"La": 23.7, "Ni": 17.5, "Ga": 22.4}}, "ground_state": {"method": "r²SCAN", "program": "our DFT code", "energy_above_hull_meV_per_atom": 86, "magnetic_order": "none"}, "notes_on_the_results": {"notes": ["The remaining notes are on the crystal's structure and ground state.", "Started from a learned potential's guess instead, DFT relaxes the crystal into another form, with space group C2/m and 21.70 Å³ per atom, which is 7 meV per atom lower.", "Another structure of this formula, one from Alexandria in space group C2/m too but with its atoms arranged differently, lies 21 meV per atom below the crystal."]}, "run_times": {"this_property": ["Our DFT code, r²SCAN single point with Bader charges (9 atoms, 480 k-points): 24 s on 16 vCPUs (Intel Xeon)."]}}